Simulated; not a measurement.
{"formula": "InAlTe3", "space_group": "Cc", "property": "point defect", "of": {"defect": "Te vacancy", "site": ["Te", "4a", 0.3873, 0.4259, 0.6466]}, "method": {"name": "HSE06 supercell at one k-point, with the atoms held where r²SCAN+rVV10 left them after a search in PBEsol, and corrected for its size", "program": "VASP 6.6.1, with our DFT code for the band gap and the permittivities, and pydefect 0.10.1 for the correction", "known_error": "Seven anion vacancies' levels were 0.5 eV from measured ones on average."}, "notes": ["Charges from +2 to −2 were calculated, in a supercell of 50 atoms whose images lie 11.8 Å apart. There, at one mean-value k-point, away from Γ, VASP relaxed 16 defect structures with PBEsol, and then, with r²SCAN+rVV10, the best at each charge that the defect held. A relaxation stops, often at its first step in the second functional, once it is predicted to gain under 4 meV more in the first or 8 meV in the second, and that gain is counted. One that runs out of steps may have up to 50 meV left. The size correction (after Kumagai and Oba) uses a static permittivity of 10.4 to 13.3 by axis. Of three sites it is on the one that is lowest at a charge of +2, by 0.69 and 0.92 eV in PBEsol. Its other charges were started only there, and on another site its levels may differ.", "Only the nearest neighbours are listed, so longer bonds may be left out.", "The remaining notes are on the crystal's structure and ground state.", "The gap in r²SCAN+rVV10 is typically 20 to 30% too narrow, by our tests.", "With spin–orbit coupling a gap in r²SCAN+rVV10 is usually too narrow, so it needn't be nearer the real one than the gap without."], "caution": "Some of these results are doubtful; see the notes after them.", "values": {"host_band_gap_eV": 1.6, "stable_charges": [2, 0, -1, -2], "further_charges_may_be_stable": true, "transition_levels": [{"charges": "+2/0", "above_valence_band_eV": 0.03, "below_conduction_band_eV": 1.57}, {"charges": "0/-1", "above_valence_band_eV": 1.49, "below_conduction_band_eV": 0.12}, {"charges": "-1/-2", "above_valence_band_eV": 1.59, "below_conduction_band_eV": 0.01}]}, "structure": {"cell": {"a": 7.405, "b": 13.027, "c": 7.349, "beta": 106.73}, "sites": [["In", "4a", 0, 0.2481, 0], ["Al", "4a", 0.0296, 0.4167, 0.5079], ["Te", "4a", 0.3629, 0.0712, 0.6335], ["Te", "4a", 0.3873, 0.4259, 0.6466], ["Te", "4a", 0.4001, 0.2603, 0.0996]], "relaxed_in": "r²SCAN+rVV10", "starting_structure": "a calculated one, made by putting other elements into a structure from the Materials Project or the Crystallography Open Database and relaxing it with the learned potential PET-OMat"}, "ground_state": {"method": "r²SCAN+rVV10", "program": "our DFT code", "energy_above_hull_meV_per_atom": 0, "magnetic_order": "none"}, "notes_on_the_results": {"notes": ["VASP then ran HSE06 on four of the defect's structures and on the perfect cell, with the atoms held. Those are the states that were stable in r²SCAN or might become so, and the hybrid hasn't tested any other charge. The valence-band top is the perfect cell's highest level, moved by r²SCAN's step from its k-point to the true top, and the gap of 1.6 eV is HSE06's by our DFT code. These values leave out spin–orbit coupling, which narrows the ground state's gap by 0.14 eV.", "As the Fermi level rises through the gap, the defect's charge seems to go from +2 to 0, then −1, then −2. (+2/0) lies 0.03 eV above the valence-band top and 1.57 eV below the conduction-band bottom. It takes more than one electron at once, and there the charge +1 lies at most 0.03 eV higher (which is what a free hole adds to the charge of 0), so the size of any negative U isn't known. (0/−1) lies 1.49 eV above the valence-band top and 0.12 eV below the conduction-band bottom. (−1/−2) lies 1.59 eV above the valence-band top and 0.01 eV below the conduction-band bottom.", "Counting from the valence-band top, the study from r²SCAN+rVV10's energies, in the same gap, has (0/−1) at 1.39 eV.", "At a charge of +2, one In atom nearby moves 1.7 Å away from the site, and then has 4 Te at 2.73 to 3.13 Å and 1 Al at 3.33 Å. At a charge of 0, its nearest Al (at first 2.55 Å away) moves about 0.3 Å inwards, and its nearest In (at first 2.74 Å away) moves about 0.65 Å inwards. At a charge of −1, with one unpaired electron and 63% of the atoms' spin on one Al, one In and one Te, its nearest Al (at first 2.55 Å away) moves about 0.3 Å inwards, and its nearest In (at first 2.74 Å away) moves about 0.85 Å inwards. At a charge of −2, its nearest Al (at first 2.55 Å away) moves about 0.5 Å inwards, and its nearest In (at first 2.74 Å away) moves about 0.9 Å inwards.", "That near the valence-band top, and at so high a charge, (+2/0) may not lie in the gap at all, given the error of the correction for the cell's size. That near the conduction-band bottom, and at so high a charge, (−1/−2) may not lie in the gap at all, given the error of the correction for the cell's size.", "The study in r²SCAN has these doubts, which the hybrid hasn't tested. A separate search, for the crystal's doping limits, found this defect lower, with a formation energy at the valence-band top of 3.85 eV at a charge of −2, though perhaps on another site. So a stable charge or a level may be missing or wrong here.", "The charge −1 is stable by only 0.05 eV, which is within this method's error, so it may not be stable at all."]}, "run_times": {"this_property": ["Our DFT code, r²SCAN single point, 2 runs (10 atoms): 8 s (3×3×3 k-mesh) and 29 s (5×5×5 k-mesh) on 4 vCPUs (Intel Xeon 6975P-C).", "Our DFT code, r²SCAN single point with band energies, 2 runs (10 atoms, 3×3×3 k-mesh): 10 s (bands at 26 k-points) and 93 s (bands at 79 k-points) on 4 vCPUs (AMD EPYC).", "Our DFT code, r²SCAN single point with band energies (10 atoms, 3×3×3 k-mesh, bands at 17 k-points): 6 s on 16 vCPUs (Intel Xeon).", "Our DFT code, HSE06 single point with band energies (10 atoms, 45 k-points, bands at 4 k-points): 2.6 min on 16 vCPUs (AMD EPYC).", "Our DFT code, r²SCAN single point with band energies (10 atoms, 4×4×4 k-mesh, bands at 4 k-points): 19 s on 4 vCPUs (AMD EPYC).", "Our DFT code, r²SCAN DFPT Γ-point phonons, permittivity and Born charges with their ground state (10 atoms, 45 k-points, 5×5×5 k-mesh for the density and further k-points of its own for the field's response): 2.6 min on 16 vCPUs (AMD EPYC).", "pydefect, finite-size charge corrections, 19 runs: 2 to 3 s each on 4 vCPUs (AMD EPYC), summing to 48 s.", "Its runs, timed or not, include those on the perfect crystal, and the semilocal search for the defect's structures."]}}